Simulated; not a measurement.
{"compound": "C18H45B3N6", "formula": "C18H45B3N6", "g_per_mol": 378.0, "smiles": "CC(C)N(B1NB(N(C(C)C)C(C)C)NB(N(C(C)C)C(C)C)N1)C(C)C", "crystal": "The start is a measured structure (at 123 K, Toury et al., 2001, Zeitschrift f\\\"ur Kristallographie - New Crystal Structures 216 115; COD 8100860). As it's used here, it's in Cc and is made of molecules, with 2 C18H45B3N6 in a primitive cell.", "method": "Plane-wave PAW DFT in VASP 6.6.1, at 520 eV, without spin–orbit coupling. rev-vdW-DF2 relaxed the crystal, with its cell and in its starting symmetry unless a mode at Γ proved clearly unstable, and the free molecule. r²SCAN-D4, r²SCAN+rVV10 and, in all but the dearest crystals, PBE0-D4 are single points on those structures. The compound is taken to stay this crystal and to evaporate whole: melting, other crystal forms, the loss of a ligand and decomposition weren't calculated, so a value doesn't show that it can be sublimed. Each molecule is in a cube that keeps it over 9 Å from its images, with a dipole correction. The crystal's k-mesh is 2×2×2 for its energies, in a primitive cell of 11.3×11.3×12.0 Å, and repeats over at least 10.5 Å for its relaxation. PBE0's exact exchange is cut off at 7 Å in both phases. No larger or smaller molecule was tried in the vapour. Every method shares rev-vdW-DF2's harmonic vibrations. The crystal has no thermal expansion or disorder, which overstates the entropy of sublimation and the pressure. The gas is ideal, with one conformer and any mirror image. Above its melting point the real pressure is the liquid's, which is lower. The vibrations come from finite differences, of 0.007 Å in the gas and 0.007 Å in the crystal, in a cell of 144 atoms at one k-point, with Phonopy and no dipole–dipole correction. Imaginary modes count as real, and none as under 8 cm⁻¹. By our own approximation, each group that can turn has a weak further spring, so that its entropy tends to a free rotor's and doesn't grow without limit.", "known_errors": ["In a check against measurements, rev-vdW-DF2 met our marks for enthalpies and temperatures, but missed our mark for changes between like compounds. They're mostly halides, carbonyls, cyclopentadienyls and β-diketonates, with no amide or alkoxide. Some vibrations, single points and gases' shapes were redone after its first scores.", "On 69 measured crystals the enthalpy's mean error was 13% in rev-vdW-DF2, 13% in r²SCAN-D4, 19% in r²SCAN+rVV10 and 11% in PBE0-D4, with biases of +8%, +3%, +17% and +3%. Part of that is the measurements', as two of one compound differ by 13% on average, in the 39 that have several. In rev-vdW-DF2 the change between 92 like pairs was off by 14 kJ/mol (81% of its mean size), with the right sign in 40 of the 53 changes of 10 kJ/mol or more.", "On 29, the kelvins at which a measured pressure is reached were off by 8%, 12%, 8% and 12%, in that order of methods, and the pressures by a mean 1.0, 1.6, 1.0 and 1.7 powers of ten. For the 16 metal-organics, hypothetical packings included, log10 of the calculated pressure over the measured one averaged +1.2, +1.9, +0.1 and +2.4, and 9 M(acac)3's entropies of sublimation were 12 to 20% too high, which r²SCAN+rVV10's high enthalpies offset.", "Hypothetical packings were off by 24% in 25 enthalpies and 15% in 6 temperatures, in rev-vdW-DF2. The worst temperature, ZrBr4's, was off by -44%.", "A second DFT program, our DFT code, repeated 44 early crystals' static energies on the same structures. It differed by a mean 1.5% in r²SCAN+rVV10, but was always lower in rev-vdW-DF2: by 4 to 7% for compounds with carbon, and by up to 18% for halides.", "In small crystals, 680 eV (six tested) or finer grids (five) moved the static energies by 0.6% at most. Another 3 Å on the least vacuum and the mesh's least repeat (eleven) moved them by up to 0.3%, or 2% in SbI3. A larger cell for the vibrations moved six crystals' entropies by up to 1.6%, and their lowest optical modes by up to 7%, but in 39 whose first cell had forces of over 0.04 eV/Å it moved the entropy by up to 6%, and in 17 of those a low mode by 10 to 58%. ", "For a random 30 early molecules of over 35 atoms, a longer search of the gas's shapes, from another seed, gained at most 0.6 kJ/mol (0.3% of the static energy). "], "spin": {"net_unpaired_electrons": "0", "about": "No other spin of the crystal's own molecule was calculated."}, "sublimation": [{"change": "C18H45B3N6, crystal → C18H45B3N6, gas", "static_energy_kJ_per_mol": {"rev-vdW-DF2": 140.9, "r²SCAN-D4": 119.9, "r²SCAN+rVV10": 140.7, "PBE0-D4": 113.5, "range": "27.4 kJ/mol, 21% of their mean size"}, "enthalpy_at_298_K_kJ_per_mol": {"rev-vdW-DF2": 138.6, "r²SCAN-D4": 117.7, "r²SCAN+rVV10": 138.4, "PBE0-D4": 111.2, "range": "27.4 kJ/mol, 22% of their mean size"}, "entropy_at_298_K_and_1_bar_J_per_mol_K": 253, "zero_point_change_kJ_per_mol": -1.1}], "vapour_pressure_over_the_crystal": {"°C": [25, 125, 175, 225], "log10_Pa": {"rev-vdW-DF2": [0.0], "r²SCAN-D4": [-2.4, 2.7, 4.4, 5.8], "r²SCAN+rVV10": [0.0], "PBE0-D4": [-1.3, 5.2, 6.4]}, "K_at_which_it_is_133_Pa_(1_Torr)": {"rev-vdW-DF2": 452, "r²SCAN-D4": 383, "r²SCAN+rVV10": 452, "PBE0-D4": 362, "range": "90 K, 22% of their mean size"}}, "parts_of_the_first_static_energy_kJ_per_mol": {"parting_the_rigid_molecules_in_rev-vdW-DF2": 146.0, "their_relaxing_in_the_gas_in_rev-vdW-DF2": -5.1, "the_D4_term_of_r²SCAN-D4": 87.7, "the_D4_term_of_PBE0-D4": 135.4}, "in_rev-vdW-DF2": {"mean_bonds_Å": {"measured": {"B–N": 1.39}, "relaxed_crystal": {"B–N": 1.445}, "gas": {"B–N": 1.445}}, "crystal": {"density_g_per_cm3": 1.032, "short_contacts_between_molecules_Å": {"B···H": 2.73, "H···H": 2.06, "C···H": 2.77}, "lowest_optical_modes_at_Γ_cm-1": "20 25 35 37 38 41 46 46 50 52 53 55", "space_group": "Cc", "hall_symbol": "C -2yc", "cell_Å_and_degrees": [19.53, 11.391, 12.042, 90.0, 114.733, 90.0], "fractional_sites": "N 0.8675 0.3435 0.6083; N 0.7548 0.3608 0.6482; N 0.8181 0.5378 0.6235; N 0.3091 0.6593 0.6482; N 0.9335 0.5244 0.5800; N 0.7007 0.5596 0.6611; C 0.1746 0.6073 0.5208; C 0.2219 0.6211 0.7520; C 0.4050 0.5064 0.7641; C 0.3478 0.5101 0.5335; C 0.9929 0.7167 0.6683; C 0.9423 0.6794 0.4397; C 0.0444 0.3997 0.7076; C 0.9847 0.3813 0.4743; C 0.7660 0.7458 0.7619; C 0.1887 0.2374 0.5297; C 0.6441 0.5476 0.8130; C 0.5618 0.5323 0.5849; C 0.2428 0.5947 0.6445; C 0.3710 0.5844 0.6498; C 0.9339 0.6514 0.5580; C 0.0007 0.4617 0.5849; C 0.6996 0.6888 0.6552; C 0.6399 0.5092 0.6881; B 0.8103 0.2852 0.6348; B 0.8743 0.4697 0.6031; B 0.7565 0.4878 0.6447; H 0.9031 0.2933 0.5870; H 0.7150 0.3223 0.6690; H 0.8241 0.6262 0.6280; H 0.1896 0.5810 0.4458; H 0.1543 0.6988 0.5040; H 0.1276 0.5513 0.5170; H 0.2728 0.6368 0.8364; H 0.1911 0.5463 0.7675; H 0.1847 0.6981 0.7359; H 0.4554 0.4607 0.7666; H 0.3652 0.4384 0.7655; H 0.4218 0.5591 0.8479; H 0.3267 0.5660 0.4515; H 0.3030 0.4473 0.5256; H 0.3958 0.4586 0.5343; H 0.9823 0.7039 0.7504; H 0.9919 0.8115 0.6497; H 0.0504 0.6849 0.6891; H 0.9001 0.6314 0.3619; H 0.9988 0.6575 0.4458; H 0.9335 0.7740 0.4197; H 0.0557 0.4618 0.7833; H 0.0990 0.3673 0.7131; H 0.0137 0.3246 0.7223; H 0.9539 0.4295 0.3884; H 0.9503 0.3040 0.4732; H 0.0380 0.3485 0.4748; H 0.7717 0.7089 0.8499; H 0.8204 0.7328 0.7562; H 0.2566 0.3413 0.7631; H 0.1376 0.1997 0.4570; H 0.1820 0.3338 0.5277; H 0.7362 0.7174 0.5062; H 0.6999 0.5280 0.8864; H 0.6013 0.5004 0.8332; H 0.1331 0.1423 0.8159; H 0.5582 0.4958 0.4979; H 0.5177 0.4911 0.6061; H 0.0488 0.1269 0.5717; H 0.2588 0.5012 0.6537; H 0.9167 0.1437 0.6544; H 0.8778 0.6850 0.5436; H 0.0392 0.5301 0.5798; H 0.1489 0.2162 0.6670; H 0.6476 0.4132 0.6933"}, "gas": {"C18H45B3N6": {"search": "The learned potential OrbMol-v2 relaxed 40 shaken starts, with any groups turned, and no other isomer tried. DFT relaxed the shape that it has in the crystal's start, and the potential's lowest. They ended within 0.3 kJ/mol.", "dipole_D": 0.09, "symmetry_within_0.3_Å": {"symmetry_number": 1, "is_chiral": true}, "lowest_modes_cm-1": "17 20 23 33 46 52 62 76 86 88 90 96", "structure_Å": "N -0.725 -0.436 -1.134; N 1.107 -0.757 0.461; N -0.440 1.121 0.736; N 0.856 -2.376 -1.469; N -2.373 1.466 -0.854; N 1.473 0.851 2.375; C 1.295 -3.975 0.414; C 3.237 -2.954 -0.886; C 1.343 -2.926 -3.865; C -0.734 -3.841 -2.725; C -2.602 3.935 -0.533; C -4.454 2.367 0.215; C -1.985 1.553 -3.333; C -3.793 0.035 -2.363; C 1.508 3.343 2.053; C -0.014 2.283 3.811; C 3.950 0.621 2.611; C 2.401 -0.250 4.426; C 1.767 -3.402 -0.930; C 0.277 -2.687 -2.785; C -2.944 2.530 -0.015; C -2.985 1.332 -2.189; C 1.297 2.166 3.018; C 2.566 0.036 2.926; B 0.423 -1.215 -0.727; B -1.203 0.733 -0.430; B 0.725 0.414 1.220; H -1.302 -0.798 -1.883; H 1.977 -1.216 0.700; H -0.722 1.957 1.231; H 0.272 -4.372 0.320; H 1.282 -3.215 1.208; H 1.957 -4.796 0.734; H 3.553 -2.565 -1.865; H 3.889 -3.802 -0.621; H 3.418 -2.159 -0.144; H 0.862 -3.048 -4.848; H 1.933 -3.836 -3.675; H 2.034 -2.072 -3.921; H -1.523 -3.625 -1.989; H -0.247 -4.786 -2.433; H -1.207 -4.003 -3.707; H -1.512 4.054 -0.633; H -2.977 4.711 0.153; H -3.056 4.119 -1.521; H -4.675 1.369 0.623; H -5.035 2.499 -0.711; H -4.808 3.122 0.934; H -1.492 2.531 -3.222; H -2.504 1.534 -4.304; H -1.196 0.787 -3.350; H -4.519 -0.081 -1.546; H -3.158 -0.865 -2.367; H -4.343 0.052 -3.318; H 2.491 3.264 1.566; H 0.750 3.379 1.257; H 1.468 4.298 2.602; H -0.099 1.460 4.535; H -0.045 3.236 4.363; H -0.904 2.241 3.166; H 4.072 0.759 1.526; H 4.750 -0.045 2.971; H 4.093 1.600 3.097; H 1.419 -0.705 4.625; H 3.182 -0.948 4.765; H 2.490 0.661 5.038; H 1.734 -4.245 -1.640; H -0.265 -1.784 -3.108; H -2.487 2.424 0.982; H -3.717 2.152 -2.275; H 2.105 2.253 3.764; H 2.505 -0.948 2.436"}}}, "run_times": ["r²SCAN single point on a molecule, to choose its spin, in VASP (72 atoms): 59 s on 32 vCPUs (Intel Xeon).", "rev-vdW-DF2 relaxation of a crystal and its cell in VASP (144 atoms): 426 s on 16 vCPUs (Intel Xeon).", "rev-vdW-DF2 force constants of a crystal by finite differences in VASP, 3 runs (144 atoms): 5,292 to 5,853 s each on 16 vCPUs (Intel Xeon).", "phonons and free energies from the force constants, in Phonopy (144 atoms): 5 s on 4 vCPUs (Intel Xeon).", "single points on a crystal, up to r²SCAN+rVV10, in VASP (144 atoms): 604 s on 16 vCPUs (Intel Xeon).", "single points on a crystal, up to PBE0, in VASP (144 atoms): 2,471 s on 32 vCPUs (Intel Xeon).", "rev-vdW-DF2 single point on a molecule in its crystal's shape, in VASP (72 atoms): 139 s on 32 vCPUs (Intel Xeon).", "a search of a molecule's shapes, with the learned potential OrbMol-v2 (72 atoms): 156 s on 8 vCPUs (Intel Xeon).", "rev-vdW-DF2 relaxation of a molecule in VASP, 2 runs (72 atoms): 320 to 2,399 s each on 32 vCPUs (AMD EPYC, Intel Xeon).", "rev-vdW-DF2 force constants of a molecule by finite differences in VASP, 17 runs (72 atoms): 1,100 to 1,814 s each on 32 vCPUs (AMD EPYC, Intel Xeon).", "single points on a molecule, up to r²SCAN+rVV10, in VASP (72 atoms): 630 s on 32 vCPUs (AMD EPYC).", "single points on a molecule, up to PBE0, in VASP (72 atoms): 808 s on 32 vCPUs (AMD EPYC)."]}